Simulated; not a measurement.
{"formula": "HfZr9In2", "space_group": "P4/mmm", "property": "Bader charges", "method": {"name": "r²SCAN, with Bader's analysis of the density", "program": "our DFT code", "known_error": "In our tests on over 100 crystals, our DFT code's and VASP's mean charges of an element differed by 0.01 e in the median, and by about 0.3 e at most, in perchlorates, where our DFT code's match a calculation with all the electrons."}, "notes": ["Sites are numbered by element in the order of the structure's list, and are given only where an element's atoms differ by 0.05 e or more.", "A Bader charge is not an oxidation state: in a salt it's usually smaller, and in an alloy it also counts how the atoms share the space.", "Our own script averages the atoms' charges, and gives any maximum of the density on a bond between two like atoms of a non-metal or metalloid to those atoms.", "Electrons between the atoms, as in an electride, count as an atom's unless the density has a maximum there.", "The values leave out spin–orbit coupling."], "structure": {"cell": {"a": 4.49, "c": 13.499}, "sites": [["Hf", "1a", 0, 0, 0], ["Zr", "1c", 0.5, 0.5, 0], ["Zr", "2e", 0, 0.5, 0.5], ["Zr", "2h", 0.5, 0.5, 0.3379], ["Zr", "4i", 0, 0.5, 0.1669], ["In", "2g", 0, 0, 0.3343]], "relaxed_in": "r²SCAN", "starting_structure": "a calculated one from the Alexandria database"}, "values": {"mean_charges_e": {"Hf": -0.28, "Zr": 0.36, "In": -1.49}, "charges_of_unlike_sites_e": {"Zr1": 0.42, "Zr2": 0.51, "Zr3": 0.41, "Zr4": 0.25}, "mean_basin_volumes_Å3": {"Hf": 24.7, "Zr": 21.0, "In": 29.1}}, "ground_state": {"method": "r²SCAN", "program": "our DFT code", "energy_above_hull_meV_per_atom": 30, "magnetic_order": "none"}, "run_times": {"this_property": ["Our DFT code, r²SCAN single point with Bader charges (12 atoms, 324 k-points): 42 s on 4 vCPUs (AMD EPYC)."]}}